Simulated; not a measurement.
{"formula": "LaRhC2", "space_group": "Amm2", "property": "Bader charges", "method": {"name": "r²SCAN, with Bader's analysis of the density", "program": "our DFT code", "known_error": "In our tests on over 100 crystals, our DFT code's and VASP's mean charges of an element differed by 0.01 e in the median, and by about 0.3 e at most, in perchlorates, where our DFT code's match a calculation with all the electrons."}, "notes": ["A Bader charge is not an oxidation state: in a salt it's usually smaller, and in an alloy it also counts how the atoms share the space.", "Our own script averages the atoms' charges, and gives any maximum of the density on a bond between two like atoms of a non-metal or metalloid to those atoms.", "Electrons between the atoms, as in an electride, count as an atom's unless the density has a maximum there."], "values": {"mean_charges_e": {"La": 1.75, "Rh": -0.21, "C": -0.77}, "mean_basin_volumes_Å3": {"La": 19.6, "Rh": 18.4, "C": 11.1}}, "structure": {"cell": {"a": 3.827, "b": 4.717, "c": 6.672}, "sites": [["La", "2a", 0, 0, 0], ["Rh", "2b", 0.5, 0, 0.3766], ["C", "4e", 0.5, 0.142, 0.6837]], "relaxed_in": "r²SCAN", "starting_structure": "a calculated one from the Alexandria database"}, "ground_state": {"method": "r²SCAN", "program": "our DFT code", "energy_above_hull_meV_per_atom": 22, "magnetic_order": "none"}, "notes_on_the_results": {"notes": ["The remaining notes are on the crystal's structure and ground state.", "The crystal lies 22 meV per atom above another structure of this formula, one from the Materials Project in space group P4_1."]}, "run_times": {"this_property": ["Our DFT code, r²SCAN single point with Bader charges (4 atoms, 3,584 k-points): 34 s on 4 vCPUs (AMD EPYC)."]}}